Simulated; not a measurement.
{"series": "The I2 stacking fault on (0 0 0 1) in wurtzite Al(1−x)In(x)N", "what_changes": "the composition", "about": "These values are gathered from the members' own records, and the series may have further members that aren't given here. A pair of members is compared in the methods that have both. The methods disagree on it if two put it in opposite orders, each by more than any stated margin, and it's otherwise too close to tell if one is within that margin. Signs are counted likewise. A percentage is null where the mean size is within the margin. Agreement between methods doesn't show that they're right.", "quantities": [{"quantity": "the fault's energy, in mJ/m²", "methods_and_checks": ["r²SCAN relaxed a member in the DFT code, with plane waves and PAW, and any other functional is a single point on that structure, scaled to its own volume but for HSE06 and TASK. The changes from the pure host missed their check against six measured alloys, of Cu, Ag, Ni and Ge. All fell, as measured, but five fell too far, and the median error was 91% (19 mJ/m²). In Cu that can take the energy below zero, where the measured ones stay positive. The one semiconductor was GeSi, whose measured change is within its own error. Real alloys needn't be random."], "members": [{"member": "x = 0", "r2SCAN": 206.0, "HSE06": 226.0, "PBEsol": 190.0}, {"member": "x = 0.167", "note": "Its 3 quasirandom cells span 15.4 mJ/m².", "r2SCAN": 139.0, "HSE06": 157.0, "PBEsol": 124.0}, {"member": "x = 0.333", "note": "Its 3 quasirandom cells span 11.8 mJ/m². After a slip an atom relaxed by 0.6 Å, so that plane may not have kept its fault.", "r2SCAN": 110.0, "HSE06": 127.0, "PBEsol": 93.0}, {"member": "x = 0.5", "note": "Its 3 quasirandom cells span 27.1 mJ/m². After a slip an atom relaxed by 0.59 Å, so that plane may not have kept its fault.", "r2SCAN": 90.9, "HSE06": 106.0, "PBEsol": 76.1}], "agreement": {"margin": 3.0, "all methods": {"on_each_member's_sign": {"agree": 4, "disagree": 0}, "on_each_pair's_order": {"agree": 6, "disagree": 0}}, "HSE06 against r2SCAN": {"on_each_member's_sign": {"agree": 4, "disagree": 0}, "on_each_pair's_order": {"agree": 6, "disagree": 0}, "mean_difference": 17.5, "mean_absolute_difference_as_percent_of_the_mean_size": 12.8, "mean_absolute_difference_in_changes_between_members_as_percent_of_their_mean_size": 4.2}, "PBEsol against r2SCAN": {"on_each_member's_sign": {"agree": 4, "disagree": 0}, "on_each_pair's_order": {"agree": 6, "disagree": 0}, "mean_difference": -15.7, "mean_absolute_difference_as_percent_of_the_mean_size": 11.5, "mean_absolute_difference_in_changes_between_members_as_percent_of_their_mean_size": 2.0}}}]}